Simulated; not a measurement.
{"material": "amorphous SiO₂/largely crystalline HfO₂ with an oxide layer of 75% Sn and 25% Nb", "family": "dipole layers between amorphous silica and largely crystalline hafnia", "design": {"dopant": "Sn", "codopant": "Nb", "share": 25}, "added_cations_1e14_per_cm2": {"Nb": 1.81, "Sn": 5.44}, "method": "Learned potentials made this structure. NEP89 quenched the two films, and PET-MAD relaxed them, and then, with every mass set to 25 u, melted the middle of the stack at 5000 K, held it at 3200 K for 4.5 ps, cooled it to 1400 K in 9 ps and then to 100 K, and relaxed it. r²SCAN at 500 eV (PAW, Γ point, dipole correction) then relaxed it for up to 12 steps, towards 0.12 eV/Å. Atoms tagged 0 stayed where the potentials put them, and those tagged 2 moved as one body. The undoped stacks' and crystalline oxides' values were calculated beforehand in the DFT code, with the same PAW files. A threshold shift is the vacuum step of a blank, which is the same stack with a layer of HfO₂, less this stack's.", "check_against_measurements": "This method missed its check: for six elements, differences between mean shifts were 0.32 V off, where 0.25 was allowed and predicting no change gives 0.44. That supports a large change's direction, and not its size. The other quantities are unchecked. No measured shift was compared for Nb. No measured shift was compared for Sn.", "limits": "There is no silicon channel, gate metal or fixed charge, and the layer was put at the interface by hand. The potentials have no explicit long-range electrostatics. PET-MAD's energies favour large dipoles more than r²SCAN's do, so it probably exaggerates differences between layers. The slab's free faces can set its gap. The melt's height is fixed by an assumed volume for each oxide, which the added thickness mostly repeats.", "note": "This is one small glass. Its step scatters from glass to glass by 0.6 to 1.2 V, depending on the layer, so only the mean of many is a prediction. A state's shares are as the DFT code divides it among the atoms, and another division would give other shares.", "zero_of_the_shifts": "The blank only adds HfO₂ to HfO₂, which should shift nothing, yet its vacuum step lies 0.26 ± 0.05 V from that of the stack with no layer, for an unknown cause. So the zero of these shifts is unsure by about that much, and those from the blank were mostly more negative than the measured ones. This layer's mean shift is negative from the blank and positive from the stack with no layer, so the calculation doesn't show which way it moves a threshold.", "threshold_shift_of_all_cells_V": {"mean": -0.129, "standard_error": 0.076, "cells": 112, "mean_from_the_stack_with_no_layer": 0.129}, "r2SCAN": {"vacuum_step_hafnia_less_silica_eV": -1.178, "slab_gap_eV": 3.671, "highest_filled_state_shares": {"O": 0.96, "Si": 0.02, "Hf": 0.01, "Sn": 0.01, "Nb": 0.0}, "lowest_empty_state_shares": {"O": 0.5, "Si": 0.04, "Hf": 0.01, "Sn": 0.23, "Nb": 0.22}, "threshold_shift_V": -0.239, "largest_force_left_eV_per_angstrom": 0.112, "dopants": {"Nb": {"effective_coordination_number": 4.18, "oxygen_bond_angstrom": 1.888, "share_of_its_oxygens_on_Si": 0.12, "share_of_its_oxygens_on_Hf": 0.38}, "Sn": {"effective_coordination_number": 5.08, "oxygen_bond_angstrom": 2.026, "share_of_its_oxygens_on_Si": 0.54, "share_of_its_oxygens_on_Hf": 0.36}}, "Si_O_Si_bridges": 39, "oxygens_on_one_Si": 18, "O_O_bonds": 0}, "structure_from_the_learned_potentials": {"cell_angstrom": [10.5, 10.5, 30.0], "elements": "O O O O O O Si O O O O O Si Si O O Si O O Si O O Si Si O O O Si O Si Si O O O O O Si O O O Si O O Si Si Si O Si Si Si Si Si O O Si Si O O O O O Si O O Si O O O O O O O Hf O Hf Hf O Hf Hf Hf O Hf O O O O O O O Hf Hf O Hf Hf O O O O Hf O O O Hf O O O O Hf O O O O O Hf O O O Hf Hf Hf O Hf O O O Hf Hf O O O O O O O O O O Hf Hf O O O Hf O O Sn O O O O Sn O O O O Nb Sn Sn O O O O Sn Nb O O O O Sn", "tags": "1101110100001111010000111111010101100110101000101111100111111001100000012111212122221221212121112122112121121112211121111222212211221222212111221111111111111111111111111", "positions_angstrom": [[9.91, 4.111, 10.425], [2.752, 10.173, 12.907], [5.738, 10.232, 6.533], [5.341, 9.574, 15.63], [3.514, 4.598, 13.596], [4.317, 0.462, 10.952], [6.43, 6.566, 7.762], [2.814, 3.59, 18.431], [1.25, 0.537, 7.647], [0.655, 1.933, 5.526], [3.642, 8.702, 6.972], [6.142, 5.999, 9.283], [0.829, 5.765, 15.615], [6.485, 5.705, 10.825], [10.059, 1.302, 9.32], [5.186, 0.533, 13.485], [0.728, 7.141, 8.163], [4.507, 2.805, 9.892], [9.621, 7.134, 5.616], [8.644, 1.46, 8.501], [10.139, 5.967, 7.92], [3.02, 0.403, 5.854], [1.364, 6.987, 12.806], [10.094, 1.855, 12.708], [7.505, 10.115, 14.162], [8.818, 2.188, 11.768], [1.779, 5.904, 16.89], [3.3, 2.553, 17.264], [0.461, 9.756, 5.421], [6.147, 0.245, 14.757], [0.999, 1.764, 8.683], [2.712, 7.074, 11.829], [2.16, 6.698, 7.51], [1.188, 7.211, 9.707], [7.355, 4.363, 11.027], [4.944, 6.432, 7.047], [1.363, 0.512, 6.03], [7.856, 2.565, 9.364], [9.597, 2.075, 14.221], [7.773, 0.113, 8.275], [3.806, 1.35, 9.685], [8.379, 9.39, 6.104], [2.107, 4.452, 10.728], [7.14, 9.61, 7.161], [4.124, 10.233, 6.911], [3.674, 7.267, 7.682], [4.358, 6.828, 16.289], [10.28, 2.947, 6.511], [2.611, 7.754, 10.327], [8.572, 9.348, 15.137], [1.425, 9.79, 12.032], [8.487, 3.31, 10.654], [0.701, 8.457, 12.62], [0.056, 8.493, 7.567], [9.87, 8.713, 6.114], [3.951, 0.677, 12.503], [0.348, 0.511, 12.137], [2.138, 9.327, 10.601], [9.75, 5.74, 15.934], [1.48, 6.691, 14.404], [0.722, 3.126, 12.48], [9.252, 5.818, 6.564], [8.962, 2.128, 7.049], [7.24, 6.904, 11.627], [0.654, 4.421, 11.404], [9.746, 4.379, 5.92], [3.961, 7.389, 9.278], [6.796, 8.162, 7.825], [7.65, 5.815, 6.969], [4.055, 0.388, 8.405], [0.745, 3.134, 7.826], [2.195, 1.724, 9.752], [5.19, 6.721, 23.049], [8.677, 4.332, 20.811], [5.28, 0.436, 19.247], [8.738, 5.616, 19.286], [5.189, 2.837, 24.522], [6.901, 8.298, 20.38], [3.439, 4.133, 24.152], [1.433, 0.601, 19.065], [1.69, 2.838, 24.524], [6.94, 9.384, 24.15], [10.44, 0.354, 22.764], [6.939, 2.884, 22.568], [6.863, 9.689, 18.925], [5.192, 8.089, 24.52], [5.189, 0.03, 24.574], [0.237, 10.144, 17.66], [3.437, 2.883, 22.567], [1.075, 10.474, 15.839], [3.439, 9.384, 24.15], [9.113, 9.45, 19.95], [6.937, 4.134, 24.152], [10.329, 3.048, 20.453], [7.083, 1.682, 18.709], [1.474, 1.736, 20.908], [3.439, 0.356, 22.76], [6.988, 6.863, 18.91], [8.687, 6.72, 23.05], [10.443, 8.134, 22.564], [4.056, 9.149, 18.357], [2.209, 1.324, 17.215], [10.44, 9.381, 24.151], [1.652, 1.347, 14.594], [3.44, 5.606, 22.763], [10.308, 4.35, 18.821], [5.414, 1.678, 20.878], [1.689, 6.72, 23.048], [0.846, 4.187, 15.016], [1.715, 4.265, 20.556], [8.274, 9.802, 16.668], [8.69, 8.089, 24.521], [8.689, 0.03, 24.579], [7.051, 2.976, 20.442], [3.413, 6.454, 19.059], [3.445, 3.32, 15.833], [10.44, 2.881, 22.57], [8.682, 0.16, 18.404], [0.054, 8.151, 20.467], [3.31, 2.967, 20.459], [7.123, 4.318, 18.84], [5.19, 1.47, 23.049], [3.44, 8.133, 22.565], [1.689, 5.279, 24.575], [5.189, 5.28, 24.577], [5.341, 5.602, 19.006], [1.689, 1.47, 23.052], [8.691, 2.839, 24.525], [5.716, 6.393, 14.174], [5.013, 4.123, 20.295], [8.686, 5.279, 24.578], [6.938, 5.606, 22.762], [1.762, 7.029, 20.996], [6.943, 8.134, 22.564], [1.689, 8.088, 24.519], [6.942, 0.358, 22.762], [1.69, 0.029, 24.577], [3.464, 8.11, 20.363], [10.438, 4.134, 24.154], [8.456, 3.227, 16.722], [5.26, 6.937, 20.821], [8.673, 7.018, 20.891], [8.691, 1.471, 23.053], [10.437, 5.606, 22.764], [5.248, 4.687, 17.179], [6.519, 2.971, 16.983], [3.435, 2.26, 12.583], [5.067, 5.417, 11.533], [6.158, 3.962, 15.03], [4.782, 1.982, 17.675], [2.289, 3.089, 14.166], [6.436, 1.456, 15.699], [5.081, 9.434, 20.67], [8.478, 4.816, 13.529], [0.423, 5.794, 12.229], [4.804, 5.112, 15.157], [9.232, 3.886, 15.08], [7.588, 6.542, 13.537], [8.621, 1.79, 20.974], [10.103, 9.728, 14.823], [3.358, 1.134, 19.534], [10.496, 6.827, 18.994], [1.594, 5.422, 18.83], [4.07, 8.591, 16.552], [10.183, 1.624, 19.008], [8.333, 7.782, 14.797], [1.709, 9.343, 20.022], [2.451, 9.056, 15.836], [3.865, 3.934, 11.427]]}, "structure_after_r2SCAN": {"cell_angstrom": [10.5, 10.5, 30.0], "elements": "O O O O O O Si O O O O O Si Si O O Si O O Si O O Si Si O O O Si O Si Si O O O O O Si O O O Si O O Si Si Si O Si Si Si Si Si O O Si Si O O O O O Si O O Si O O O O O O O Hf O Hf Hf O Hf Hf Hf O Hf O O O O O O O Hf Hf O Hf Hf O O O O Hf O O O Hf O O O O Hf O O O O O Hf O O O Hf Hf Hf O Hf O O O Hf Hf O O O O O O O O O O Hf Hf O O O Hf O O Sn O O O O Sn O O O O Nb Sn Sn O O O O Sn Nb O O O O Sn", "tags": "1101110100001111010000111111010101100110101000101111100111111001100000012111212122221221212121112122112121121112211121111222212211221222212111221111111111111111111111111", "positions_angstrom": [[9.898, 4.078, 10.434], [2.794, 10.114, 12.907], [5.738, 10.232, 6.533], [5.36, 9.462, 15.57], [3.519, 4.539, 13.584], [4.333, 0.434, 10.933], [6.43, 6.566, 7.762], [2.863, 3.5, 18.415], [1.25, 0.537, 7.647], [0.655, 1.933, 5.526], [3.642, 8.702, 6.972], [6.142, 5.999, 9.283], [0.832, 5.671, 15.61], [6.479, 5.667, 10.821], [10.06, 1.299, 9.311], [5.244, 0.474, 13.446], [0.728, 7.141, 8.163], [4.495, 2.798, 9.898], [9.621, 7.134, 5.616], [8.644, 1.46, 8.501], [10.139, 5.967, 7.92], [3.02, 0.403, 5.854], [1.373, 6.929, 12.806], [10.113, 1.793, 12.694], [7.547, 10.011, 14.144], [8.829, 2.139, 11.766], [1.793, 5.791, 16.879], [3.333, 2.458, 17.247], [0.461, 9.756, 5.421], [6.182, 0.139, 14.726], [0.999, 1.764, 8.683], [2.714, 7.016, 11.823], [2.16, 6.698, 7.51], [1.184, 7.198, 9.707], [7.325, 4.31, 11.04], [4.944, 6.432, 7.047], [1.363, 0.512, 6.03], [7.85, 2.55, 9.371], [9.629, 1.991, 14.214], [7.773, 0.113, 8.275], [3.806, 1.341, 9.687], [8.379, 9.39, 6.104], [2.106, 4.415, 10.726], [7.14, 9.61, 7.161], [4.124, 10.233, 6.911], [3.674, 7.267, 7.682], [4.378, 6.702, 16.297], [10.28, 2.947, 6.511], [2.616, 7.717, 10.33], [8.615, 9.254, 15.126], [1.459, 9.74, 12.039], [8.48, 3.277, 10.673], [0.736, 8.412, 12.636], [0.056, 8.493, 7.567], [9.87, 8.713, 6.114], [3.987, 0.621, 12.491], [0.378, 0.46, 12.118], [2.166, 9.289, 10.607], [9.753, 5.634, 15.933], [1.479, 6.597, 14.397], [0.73, 3.074, 12.467], [9.252, 5.818, 6.564], [8.962, 2.128, 7.049], [7.252, 6.848, 11.637], [0.652, 4.377, 11.403], [9.746, 4.379, 5.92], [3.961, 7.389, 9.278], [6.796, 8.162, 7.825], [7.65, 5.815, 6.969], [4.055, 0.388, 8.405], [0.745, 3.134, 7.826], [2.19, 1.7, 9.754], [5.214, 6.639, 23.022], [8.706, 4.245, 20.778], [5.313, 0.338, 19.227], [8.764, 5.524, 19.256], [5.214, 2.755, 24.496], [6.922, 8.196, 20.362], [3.464, 4.051, 24.126], [1.473, 0.504, 19.05], [1.714, 2.755, 24.498], [6.966, 9.302, 24.123], [10.464, 0.272, 22.737], [6.964, 2.801, 22.541], [6.922, 9.611, 18.947], [5.217, 8.007, 24.493], [5.214, -0.053, 24.548], [0.275, 10.052, 17.639], [3.462, 2.8, 22.541], [1.12, 10.384, 15.829], [3.464, 9.301, 24.123], [9.189, 9.377, 19.927], [6.962, 4.051, 24.126], [10.358, 2.954, 20.428], [7.113, 1.596, 18.675], [1.507, 1.65, 20.876], [3.464, 0.273, 22.734], [7.007, 6.776, 18.882], [8.712, 6.637, 23.024], [10.468, 8.052, 22.537], [4.108, 9.058, 18.314], [2.239, 1.235, 17.203], [10.465, 9.299, 24.124], [1.69, 1.266, 14.587], [3.466, 5.524, 22.736], [10.343, 4.256, 18.803], [5.445, 1.589, 20.847], [1.714, 6.637, 23.021], [0.86, 4.096, 15.006], [1.756, 4.176, 20.536], [8.299, 9.683, 16.658], [8.715, 8.006, 24.494], [8.714, -0.052, 24.552], [7.081, 2.886, 20.418], [3.437, 6.364, 19.024], [3.468, 3.227, 15.817], [10.465, 2.799, 22.544], [8.733, 0.071, 18.384], [0.081, 8.053, 20.445], [3.348, 2.875, 20.438], [7.152, 4.229, 18.813], [5.216, 1.388, 23.023], [3.466, 8.05, 22.539], [1.714, 5.197, 24.549], [5.214, 5.197, 24.55], [5.365, 5.51, 18.975], [1.714, 1.387, 23.025], [8.716, 2.756, 24.498], [5.782, 6.288, 14.193], [5.044, 4.04, 20.268], [8.711, 5.197, 24.552], [6.963, 5.523, 22.736], [1.792, 6.929, 20.96], [6.968, 8.052, 22.538], [1.714, 8.006, 24.492], [6.967, 0.275, 22.735], [1.715, -0.054, 24.551], [3.486, 8.02, 20.34], [10.463, 4.051, 24.127], [8.482, 3.093, 16.699], [5.283, 6.844, 20.781], [8.703, 6.935, 20.853], [8.716, 1.388, 23.026], [10.462, 5.523, 22.738], [5.314, 4.568, 17.143], [6.548, 2.853, 16.961], [3.464, 2.198, 12.585], [5.049, 5.394, 11.508], [6.173, 3.822, 14.993], [4.809, 1.869, 17.65], [2.309, 3.013, 14.158], [6.467, 1.335, 15.689], [5.1, 9.341, 20.65], [8.502, 4.719, 13.516], [0.413, 5.755, 12.218], [4.843, 5.003, 15.151], [9.249, 3.791, 15.072], [7.632, 6.449, 13.525], [8.643, 1.698, 20.942], [10.138, 9.66, 14.814], [3.39, 1.038, 19.522], [10.527, 6.737, 18.958], [1.621, 5.332, 18.818], [4.108, 8.479, 16.518], [10.219, 1.536, 18.984], [8.4, 7.683, 14.775], [1.744, 9.236, 19.977], [2.483, 8.951, 15.825], [3.857, 3.904, 11.445]]}, "run_times": ["melt and quench of 2 cells with the learned potential PET-MAD, 64 runs (169 atoms): 3,264 to 5,570 s each on 4 vCPUs (AMD EPYC, Intel Xeon).", "r²SCAN relaxation, 126 runs (169 atoms): 157 to 1,310 s each on 16 vCPUs (AMD EPYC, Intel Xeon).", "HSE06 single point, 3 runs (169 atoms): 434 to 859 s each on 16 vCPUs (AMD EPYC, Intel Xeon)."]}